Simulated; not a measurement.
{"formula": "Mg2Ga3Al3", "space_group": "Pmmm", "property": "electric field gradients and quadrupole couplings", "method": {"name": "r²SCAN", "program": "dft", "known_error": "In our tests on 74 crystals, 83 quadrupole couplings of various elements lay typically 10% from the measured ones, and within 25% four times in five, though small ones can be far off."}, "notes": ["The gradients are for atoms at rest. Vzz is the tensor's principal value of largest size. A coupling is the size of eQVzz/h, for the isotope's tabulated quadrupole moment Q (Stone, IAEA, INDC(NDS)-0833, 2021). A site's number counts its element's sites in the structure's order."], "caution": "Some of these results are doubtful; see the notes after them.", "values": {"sites": {"Mg": {"Vzz_1e21_V_per_m2": 0.09, "asymmetry": 0.36, "isotope": "25Mg", "quadrupole_coupling_size_MHz": 0.42, "highest_NQR_line_MHz": 0.123}, "Ga1": {"Vzz_1e21_V_per_m2": -3.59, "asymmetry": 0.07, "isotope": "69Ga", "quadrupole_coupling_size_MHz": 14.9, "highest_NQR_line_MHz": 7.43}, "Ga2": {"Vzz_1e21_V_per_m2": 2.27, "asymmetry": 0.58, "isotope": "69Ga", "quadrupole_coupling_size_MHz": 9.37, "highest_NQR_line_MHz": 4.94}, "Al1": {"Vzz_1e21_V_per_m2": -0.55, "asymmetry": 0.08, "Vzz_axis": "along a", "isotope": "27Al", "quadrupole_coupling_size_MHz": 1.95, "highest_NQR_line_MHz": 0.586}, "Al2": {"Vzz_1e21_V_per_m2": 0.66, "asymmetry": 0.64, "Vzz_axis": "along a", "isotope": "27Al", "quadrupole_coupling_size_MHz": 2.33, "highest_NQR_line_MHz": 0.655}, "Al3": {"Vzz_1e21_V_per_m2": 0.54, "asymmetry": 0.99, "isotope": "27Al", "quadrupole_coupling_size_MHz": 1.91, "highest_NQR_line_MHz": 0.507}}}, "structure": {"cell": {"a": 4.014, "b": 4.102, "c": 8.435}, "sites": [["Mg", "2q", 0, 0, 0.2465], ["Ga", "1b", 0.5, 0, 0], ["Ga", "2t", 0.5, 0.5, 0.2581], ["Al", "1d", 0.5, 0, 0.5], ["Al", "1e", 0, 0.5, 0], ["Al", "1g", 0, 0.5, 0.5]], "relaxed_in": "r²SCAN", "starting_structure": "a calculated one from the Alexandria database"}, "ground_state": {"method": "r²SCAN", "program": "dft", "energy_above_hull_meV_per_atom": 85, "magnetic_order": "none"}, "notes_on_the_results": {"notes": ["At Al2, a coarser mesh of k-points changes the gradient by 5%.", "At Al3, a coarser mesh of k-points changes the gradient by 6%.", "By Löwdin's projections, Al1's p orbital along the axis of Vzz holds 0.83 electrons, and the two across it 0.73 each on average; Al2's p orbital along the axis of Vzz holds 0.61 electrons, and the two across it 0.77 each on average; Al3's p orbital along the axis of Vzz holds 0.76 electrons, and the two across it 0.74 each on average. These counts move charge from anions to cations, so they compare only between sites with like neighbours, and to about 0.03 electron. In our tests an imbalance of under 0.2 electron followed the gradient poorly.", "At Mg, Ga1 and Ga2, a coarser mesh of k-points may change the gradient by up to a quarter, or by 0.04 × 10²¹ V/m² where it is small.", "Where the asymmetry is near 1, Vzz's sign and axis say little."]}, "run_times": {"this_property": ["r²SCAN single point with electric field gradients, 2 runs (8 atoms): 9 s (1,280 k-points) and 16 s (2,744 k-points) on 16 vCPUs (AMD EPYC).", "r²SCAN single point (8 atoms, 576 k-points): 24 s on 4 vCPUs (AMD EPYC).", "Together these used 8.3 vCPU-minutes."]}}